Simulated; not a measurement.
{"formula": "CrPd6Au5", "space_group": "Immm", "property": "altermagnetism and spin splitting", "method": {"name": "r²SCAN", "program": "dft", "known_error": "Its classing of a given order agreed with a second analysis for all 137 antiferromagnets in our tests, so it is as sure as the calculated order and structure."}, "notes": ["The values leave out spin–orbit coupling.", "The remaining notes are on the crystal's structure and ground state.", "r²SCAN puts the magnetic metals Cr, Fe and Co too low in energy beside many of their compounds, so one that has been made can seem unstable, most of all where that element is among its competing phases.", "r²SCAN can give a metal moments that are too large, or that the real one lacks, and can choose the wrong order."], "values": {"is_altermagnet": false, "largest_spin_moment_within_a_sphere_μB": 3.48}, "structure": {"cell": {"a": 4.019, "b": 7.869, "c": 12.088}, "sites": [["Cr", "2a", 0, 0, 0], ["Pd", "4h", 0, 0.2559, 0.5], ["Pd", "8l", 0, 0.2469, 0.1651], ["Au", "2d", 0.5, 0, 0.5], ["Au", "4i", 0, 0, 0.3338], ["Au", "4j", 0.5, 0, 0.164]], "relaxed_in": "r²SCAN", "starting_structure": "a guess, made by putting other elements into another crystal's structure, and relaxing or resizing it with learned potentials"}, "ground_state": {"method": "r²SCAN", "program": "dft", "energy_above_hull_meV_per_atom": 9, "magnetic_order": "antiferromagnetic"}, "notes_on_the_results": {"notes": ["In the calculated order, spins are opposed in all of the Cr–Cr pairs at 4.02 Å. The real crystal's pattern can be another.", "It isn't an altermagnet, since a translation takes one spin's atoms to the other's, which makes the two spins' bands the same at every k-point. None of the orders that were searched is one."]}}